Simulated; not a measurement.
{"formula": "LaIr2As2", "space_group": "P4/nmm", "property": "phonon spectrum", "method": {"name": "harmonic phonons by finite displacements in r²SCAN", "program": "The DFT code for the forces and phonopy 4.13 for the interpolation, with our own scripts for the force constants and sums", "known_error": "In our tests on crystals that r²SCAN makes metals without moments, the entropy at 298 K was typically 2% from the measured one and at worst 13% too low (13 crystals), the highest optical frequency at Γ, without any longitudinal shift, typically 4% and at worst 14% (14), and the zone's boundary wasn't tested."}, "notes": ["The force constants are from frozen waves at 7 distinct wavevectors, on a superlattice that is at least 12 Å across.", "The electrons are smeared by 0.15 eV, which weakens any anomaly that comes from the Fermi surface.", "The sums over the modes are given whether or not the crystal survives to each temperature, and leave out anharmonicity, thermal expansion and the electrons' part.", "The k-points can move a metal's low modes far: in our tests a denser mesh raised one by half in one metal, and made a large imaginary one real in another.", "An instability that the Fermi surface causes between the calculated wavevectors could be missed, as could a weak one to a uniform strain.", "The Debye temperature is that of a Debye spectrum with the same mean frequency, and can lie far from the usual one, which rests on the sound waves.", "The dispersion's lines are in the reciprocal axes of the conventional cell, and run from Γ up to the wave that doubles the primitive cell. A point with * is interpolated, which is least sure for the lowest branches, and can make a real mode imaginary.", "The values leave out spin–orbit coupling."], "structure": {"origin_choice": 2, "cell": {"a": 4.318, "c": 10.017}, "sites": [["La", "2c", 0.25, 0.25, 0.2544], ["Ir", "2a", 0.75, 0.25, 0], ["Ir", "2c", 0.25, 0.25, 0.616], ["As", "2b", 0.75, 0.25, 0.5], ["As", "2c", 0.25, 0.25, 0.8615]], "relaxed_in": "r²SCAN", "starting_structure": "a calculated one from the Materials Project"}, "values": {"has_imaginary_modes": false, "highest_frequency_cm-1": 279, "optical_frequencies_at_gamma_cm-1": [63, 63, 83, 91, 91, 104, 104, 108, 108, 108, 115, 123, 123, 125, 129, 163, 163, 176, 176, 181, 219, 238, 238, 240, 262, 262, 263], "frequencies_at_zone_boundary_cm-1": {"Z": [40, 40, 40, 40, 66, 78, 87, 97, 97, 101, 101, 108, 108, 108, 122, 122, 128, 133, 161, 161, 175, 175, 180, 221, 237, 237, 240, 263, 263, 263], "M": [68, 68, 81, 81, 84, 84, 101, 101, 105, 105, 108, 108, 115, 115, 120, 120, 151, 151, 174, 174, 178, 178, 194, 194, 225, 225, 234, 234, 279, 279], "A": [68, 68, 84, 84, 87, 87, 89, 89, 103, 103, 107, 107, 110, 110, 122, 122, 156, 156, 172, 172, 177, 177, 194, 194, 224, 224, 235, 235, 279, 279], "R": [72, 72, 76, 76, 83, 83, 87, 87, 96, 96, 109, 109, 112, 112, 121, 121, 142, 142, 165, 165, 169, 169, 221, 221, 227, 227, 246, 246, 248, 248], "X": [74, 74, 75, 75, 84, 84, 88, 88, 93, 93, 110, 110, 112, 112, 121, 121, 143, 143, 166, 166, 169, 169, 220, 220, 227, 227, 245, 245, 248, 248]}, "dispersion_cm-1": {"(ζ, 0, 0)": {"ζ = 0": [0, 0, 0, 63, 63, 83, 91, 91, 104, 104, 108, 108, 108, 115, 123, 123, 125, 129, 163, 163, 176, 176, 181, 219, 238, 238, 240, 262, 262, 263], "ζ = 1/4*": [41, 47, 68, 69, 75, 89, 89, 93, 99, 101, 107, 110, 113, 114, 115, 118, 133, 137, 162, 162, 172, 175, 193, 220, 236, 240, 240, 249, 255, 256], "ζ = 1/2": [74, 74, 75, 75, 84, 84, 88, 88, 93, 93, 110, 110, 112, 112, 121, 121, 143, 143, 166, 166, 169, 169, 220, 220, 227, 227, 245, 245, 248, 248]}, "(ζ, ζ, 0)": {"ζ = 0": [0, 0, 0, 63, 63, 83, 91, 91, 104, 104, 108, 108, 108, 115, 123, 123, 125, 129, 163, 163, 176, 176, 181, 219, 238, 238, 240, 262, 262, 263], "ζ = 1/4*": [57, 60, 71, 74, 84, 91, 92, 92, 96, 100, 101, 110, 113, 120, 120, 130, 132, 138, 163, 167, 170, 176, 195, 221, 227, 235, 235, 239, 262, 267], "ζ = 1/2": [68, 68, 81, 81, 84, 84, 101, 101, 105, 105, 108, 108, 115, 115, 120, 120, 151, 151, 174, 174, 178, 178, 194, 194, 225, 225, 234, 234, 279, 279]}, "(0, 0, ζ)": {"ζ = 0": [0, 0, 0, 63, 63, 83, 91, 91, 104, 104, 108, 108, 108, 115, 123, 123, 125, 129, 163, 163, 176, 176, 181, 219, 238, 238, 240, 262, 262, 263], "ζ = 1/4*": [21, 21, 38, 56, 56, 85, 94, 94, 96, 103, 103, 108, 108, 113, 123, 123, 126, 132, 162, 162, 175, 175, 181, 220, 237, 237, 240, 262, 262, 263], "ζ = 1/2": [40, 40, 40, 40, 66, 78, 87, 97, 97, 101, 101, 108, 108, 108, 122, 122, 128, 133, 161, 161, 175, 175, 180, 221, 237, 237, 240, 263, 263, 263]}}, "density_of_states": {"bin_width_cm-1": 20, "percent_of_modes": [0, 1, 3, 9, 17, 19, 8, 3, 13, 2, 2, 13, 5, 4]}, "mean_frequency_cm-1": 144, "mean_frequency_by_element_cm-1": {"La": 112, "Ir": 111, "As": 195}, "debye_temperature_of_the_mean_frequency_K": 277, "widest_gap_cm-1": 0, "zero_point_energy_meV_per_atom": 26.9, "vibrational_free_energy_meV_per_atom": {"50 K": 26, "100 K": 21, "200 K": -1, "298 K": -34, "600 K": -179, "1000 K": -432}, "vibrational_entropy_J_per_K_mol_atoms": {"50 K": 4.4, "100 K": 13.7, "200 K": 27.8, "298 K": 37.1, "600 K": 54.1, "1000 K": 66.7}, "isochoric_heat_capacity_J_per_K_mol_atoms": {"50 K": 9.1, "100 K": 17.5, "200 K": 22.5, "298 K": 23.8, "600 K": 24.6, "1000 K": 24.8}, "isochoric_specific_heat_at_298_K_J_per_g_K": 0.177, "mean_on_site_force_constant_N_per_m": {"La": 107, "Ir": 166, "As": 181}, "rms_displacement_along_one_axis_at_298_K_Å": {"La": 0.073, "Ir": 0.072, "As": 0.069}, "rms_displacement_along_one_axis_at_0_K_Å": {"La": 0.034, "Ir": 0.031, "As": 0.037}, "rms_displacement_by_axis_at_298_K_Å": {"La": {"c": 0.074, "perpendicular to c": 0.073}, "Ir": {"c": 0.072, "perpendicular to c": 0.072}, "As": {"c": 0.07, "perpendicular to c": 0.069}}}, "ground_state": {"method": "r²SCAN", "program": "dft", "energy_above_hull_meV_per_atom": 9, "magnetic_order": "none"}, "notes_on_the_results": {"notes": ["The zone's boundary is listed only where a wave doubles the cell. The softest mode there has 57% of its kinetic energy on Ir, 24% on As and 18% on La, and moves the atoms mostly perpendicular to c.", "The spectrum has no gap wider than 6 cm⁻¹."]}, "run_times": {"this_property": ["r²SCAN single point (10 atoms, 512 k-points): 24 s on 4 vCPUs (AMD EPYC).", "r²SCAN single point, 40 runs: from 27 s (10 atoms, 512 k-points) to 3.3 min (40 atoms, 128 k-points) on 16 vCPUs (AMD EPYC), summing to 59 min.", "phonopy, phonon spectrum and thermal properties from given force constants (10 atoms): 1 s on 4 vCPUs (Intel Xeon).", "phonopy, phonon density of states from given force constants (10 atoms): 1 s on 4 vCPUs (Intel Xeon).", "phonopy, phonon dispersion from given force constants (10 atoms): 1 s on 4 vCPUs (Intel Xeon).", "Together these used 16 vCPU-hours."]}}